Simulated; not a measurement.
{"film": "amorphous GeSe₂", "guest": "Cr", "charge": "+1", "method": "Plane-wave PAW DFT in our DFT code, at Γ, in fixed periodic cells with one added atom of the guest. Many starts were proposed by a learned potential, and r²SCAN found every structure here, with a cutoff of 330 eV, coarse grids and a held total spin. Energies are single points at those structures, with a free spin and the program's search for lower electronic states, in r²SCAN, r²SCAN+rVV10 and PBEsol at 570 eV, and in HSE06 and DD-PBE0 at 510 eV. (The cutoffs are smooth, and the program's warnings quote their upper ends, 10% higher.) Another method may prefer another site, spin or path than r²SCAN's. DD-PBE0 is PBE0 with 1/ε∞ of exact exchange, here 0.18. A full shell with a wide gap was tested for a magnetic state only in r²SCAN. There is no spin–orbit coupling, and no thermal or zero-point term. A cell's highest filled and lowest empty Kohn–Sham levels are given where they lie at the guest, shifted for its images, which can put them outside the gap.", "cells": "The film is modelled by 6 periodic cells, with no surface, which were chosen from 10 for a low energy and a wide gap. First a learned NEP potential quenched them from the melt at a median rate of about 0.5 K/ps under 0.3 GPa, and the learned PET-MAD-S 1.6 annealed those. r²SCAN, in an earlier build of our DFT code, then aged each by keeping whichever of over 100 local disturbances lowered it, and r²SCAN+rVV10 relaxed it to zero stress. This record uses 3 of them. ", "check_against_measurements": "This film and charge haven't been checked. In the method's main check, which it missed, singly charged ions' barriers in SiO₂ and As₂Se₃ were about a quarter too low. Six looser comparisons were from 56% too low to 31% too high, and four disputed or doubtful measurements were missed by factors of 2 to 9.", "known_errors": "Cells' barriers scatter by a median 21% of their mean. A missed chain leaves a barrier too high, and a missed site too low. Searched twice as hard from another seed, 11 barriers under 2.8 eV moved by a mean of 7% (37% at worst). Higher ones are usually too high: 11 moved by a mean of 12% (39% at worst), mostly downwards. The RPA, at r²SCAN's structures, differed from 113 full shells' barriers by a mean of 4%, and VASP's r²SCAN from 14 barriers by 1%. In cells four times as large, 9 barriers at charge +1 moved by a mean of 1.4%, and 3 other saddles weren't found again. Real films have rarer and deeper traps, and other defects, than a few small cells do.", "film_alone": {"atoms_in_a_cell": {"Ge": 34, "Se": 68}, "density_g_per_cm3": 4.15, "r²SCAN_permittivity_at_Γ_as_a_median_of_three_cells": {"static": 7.86, "optical": 5.7}, "flaws_summed_over_these_cells": {"Ge with 2 bonds": 5, "Ge with 3 bonds": 3, "Se with 3 bonds": 4, "Se with 1 bonds": 1}}, "definitions": "A cell's barrier is the highest top on the lowest chain of hops found that takes the guest from its lowest site to a site at least 10 Å away, and counts from the lowest site. The search, in r²SCAN, pulled the guest from the low sites in many directions, ran elastic bands between some of them, converged the saddles that mattered, and relaxed to both sides of each. The other methods were run only at the first site and r²SCAN's one or two highest tops, so they can miss their own highest. It's that atom's own barrier, with no field and no other defect. The charge is the whole cell's, and the barrier has no correction for its images. The film's strain energy is that of its atoms as they stand, with the guest taken away, over the untouched film. Its lasting change compares the last site with the first, each emptied and relaxed. Two of the film's atoms count as bonded up to 0.33 Å over their covalent radii's sum, unless both are Si, Ge, B or P and they share two or more N, O or C neighbours. A bond is listed as broken or made only if their distance also changes by over 0.5 Å, and a metal's contacts with metals, Si or Ge aren't listed.", "this_charge's_mean_energy_over_the_stablest_at_mid-gap_eV": {"r²SCAN": 0.0, "HSE06": 0.0}, "methods_spread_percent_of_r²SCAN's": 14, "methods_agree_on_the_cells'_order": true, "rates": {"about": "log₁₀ of the rate a second of such a move, from each method's mean barrier, with an assumed prefactor of 10¹³ a second, no field, and the film and the charge unchanged. An error of 0.2 eV is 1.5 powers of ten at 400 °C.", "100 °C": {"r²SCAN": -16.8, "r²SCAN+rVV10": -16.8, "PBEsol": -19.1, "HSE06": -15.0, "DD-PBE0": -15.4, "r²SCAN's_slowest_and_fastest_cells": [-23.4, -8.3]}, "400 °C": {"r²SCAN": -3.5, "r²SCAN+rVV10": -3.5, "PBEsol": -4.8, "HSE06": -2.5, "DD-PBE0": -2.7, "r²SCAN's_slowest_and_fastest_cells": [-7.2, 1.2]}}, "by_cell": {"cell 1": {"search": "118 pulls and 6 bands met 94 sites and 16 converged saddles, in 7,305 force calls, of which the last 3,996 gained little or nothing.", "r²SCAN": {"lowest_site": {"film's_bonds_changed": {"broken": {"Ge–Se": 2}, "made": {"Ge–Se": 1}}, "neighbours_Å": "Se 2.51, Se 2.52, Se 2.57, Se 2.57, Se 2.61, Se 2.65", "guest's_Bader_charge_e": 1.25, "cell's_moment_μB": 3.0, "guest's_Hirshfeld_moment_μB": 2.96, "lowest_empty_level": {"share_on_the_guest": 0.3}, "film's_strain_energy_eV": 2.77, "atoms_within_3.6_Å_of_the_guest_xyz": "Se 1.56 -1.70 -0.99; Se -1.57 1.71 0.98; Se 0.74 1.76 -1.72; Se -2.03 -0.74 -1.40; Se -0.54 -1.75 1.86; Se 2.13 0.85 1.34; Ge -0.76 0.37 -3.18; Ge 0.44 -3.31 0.26; Ge 1.41 -0.82 2.94; Ge -0.47 3.32 -0.34"}, "highest_top": {"distance_from_the_lowest_site_Å": 7.1, "film's_bonds_changed_since_then": {"broken": {"Ge–Se": 1}, "made": {"Ge–Se": 1}}, "neighbours_Å": "Se 2.55, Se 2.56, Se 2.58, Ge 2.63, Se 3.06", "guest's_Bader_charge_e": 1.09, "cell's_moment_μB": 5.0, "guest's_Hirshfeld_moment_μB": 3.78, "lowest_empty_level": {"share_on_the_guest": 0.44}, "film's_strain_energy_eV": 2.07, "atoms_within_3.6_Å_of_the_guest_xyz": "Se 0.33 -2.14 1.35; Se 2.36 0.48 -0.88; Se -1.09 1.69 -1.61; Ge -2.10 -1.49 0.53; Se -1.39 -2.04 -1.81; Ge 1.05 1.33 -2.72; Se -0.91 0.47 3.20; Se 0.56 3.07 1.66; Ge -2.43 -0.10 -2.60"}, "hops": [{"top_eV": 1.86, "neighbours_at_the_top_Å": "Se 2.45, Se 2.50, Se 2.65, Se 2.67, Ge 2.93", "next_site_eV": 1.66, "neighbours_there_Å": "Se 2.38, Se 2.44, Se 2.53, Se 2.56, Ge 2.64", "guest_moves_Å": 3.1, "film's_largest_move_Å": 0.7, "lesser_sites_passed": 2}, {"top_eV": 2.29, "neighbours_at_the_top_Å": "Se 2.46, Se 2.53, Se 2.57, Ge 2.66, Se 3.10", "next_site_eV": 1.62, "neighbours_there_Å": "Se 2.50, Se 2.56, Se 2.62, Ge 2.64, Se 2.83", "guest_moves_Å": 2.1, "film's_largest_move_Å": 1.2}, {"top_eV": 1.79, "neighbours_at_the_top_Å": "Se 2.49, Se 2.54, Se 2.63, Se 2.74, Ge 3.17", "next_site_eV": 1.6, "neighbours_there_Å": "Se 2.56, Se 2.57, Se 2.62, Se 2.62, Se 2.76", "guest_moves_Å": 2.0, "film's_largest_move_Å": 0.6, "lesser_sites_passed": 1}, {"top_eV": 2.35, "neighbours_at_the_top_Å": "Se 2.55, Se 2.56, Se 2.58, Ge 2.63, Se 3.06", "next_site_eV": 1.89, "neighbours_there_Å": "Se 2.56, Se 2.56, Se 2.64, Se 2.65, Se 2.72, Ge 2.98, Ge 3.08", "guest_moves_Å": 2.9, "film's_largest_move_Å": 0.8}, {"top_eV": 2.11, "neighbours_at_the_top_Å": "Se 2.54, Se 2.58, Se 2.65, Se 2.69, Se 2.87, Ge 2.87, Se 2.99, Ge 3.17", "next_site_eV": 1.95, "neighbours_there_Å": "Se 2.48, Se 2.58, Se 2.67, Se 2.72, Se 2.79, Ge 3.04", "guest_moves_Å": 2.0, "film's_largest_move_Å": 1.5, "lesser_sites_passed": 1}, {"top_eV": 2.12, "neighbours_at_the_top_Å": "Se 2.44, Se 2.55, Se 2.69, Se 2.75, Se 2.96, Ge 3.13", "next_site_eV": 2.11, "neighbours_there_Å": "Se 2.44, Se 2.56, Se 2.66, Se 2.71, Se 2.81", "guest_moves_Å": 0.6, "film's_largest_move_Å": 0.7}], "film's_bonds_changed_at_the_end": {"broken": {"Ge–Se": 1}, "made": {"Ge–Se": 1}}, "lasting_change_in_the_film_eV": -0.93}}, "cell 2": {"search": "234 pulls and 8 bands met 120 sites and 20 converged saddles, in 11,227 force calls, of which the last 3,864 gained little or nothing.", "r²SCAN": {"lowest_site": {"film's_bonds_changed": {"broken": {"Se–Se": 1}, "made": {"Ge–Se": 1}}, "neighbours_Å": "Ge 2.51, Se 2.54, Se 2.55, Se 2.55, Se 2.58, Se 2.58", "guest's_Bader_charge_e": 1.14, "cell's_moment_μB": 3.0, "guest's_Hirshfeld_moment_μB": 3.04, "lowest_empty_level": {"share_on_the_guest": 0.38}, "film's_strain_energy_eV": 1.66, "atoms_within_3.6_Å_of_the_guest_xyz": "Ge 1.58 1.49 1.25; Se 0.88 -0.96 2.17; Se -1.20 -1.76 -1.40; Se -0.76 1.67 -1.77; Se 2.24 -0.62 -1.11; Se -2.22 0.26 1.31; Ge 2.33 -2.16 0.74; Ge -2.83 1.77 -0.50; Ge -2.80 -1.95 0.47"}, "highest_top": {"distance_from_the_lowest_site_Å": 4.5, "film's_bonds_changed_since_then": {"broken": {"Ge–Se": 1}}, "neighbours_Å": "Se 2.46, Se 2.65, Se 2.71, Se 2.83, Se 2.92, Se 3.11", "guest's_Bader_charge_e": 1.14, "cell's_moment_μB": 3.0, "guest's_Hirshfeld_moment_μB": 3.75, "highest_filled_level": {"share_on_the_guest": 0.29}, "lowest_empty_level": {"share_on_the_guest": 0.19}, "film's_strain_energy_eV": 1.91, "atoms_within_3.6_Å_of_the_guest_xyz": "Se -0.37 -0.33 2.41; Se 0.70 0.07 -2.55; Se 2.02 -1.81 -0.11; Se -1.94 2.04 0.27; Se -2.00 -2.10 -0.32; Se 2.21 1.34 1.72; Ge 1.04 -2.16 2.01"}, "hops": [{"top_eV": 1.47, "neighbours_at_the_top_Å": "Se 2.48, Ge 2.51, Se 2.62, Se 2.79, Se 3.09", "next_site_eV": 0.94, "neighbours_there_Å": "Se 2.49, Se 2.52, Se 2.53, Ge 2.56, Se 2.67", "guest_moves_Å": 2.4, "film's_largest_move_Å": 1.4, "lesser_sites_passed": 1}, {"top_eV": 1.57, "neighbours_at_the_top_Å": "Se 2.46, Se 2.65, Se 2.71, Se 2.83, Se 2.92, Se 3.11", "next_site_eV": 0.95, "neighbours_there_Å": "Se 2.36, Se 2.43, Se 2.47, Se 2.72", "guest_moves_Å": 3.8, "film's_largest_move_Å": 1.0, "lesser_sites_passed": 2}, {"top_eV": 1.42, "top_is": "the highest point of a pull or a band, as no saddle converged", "neighbours_at_the_top_Å": "Se 2.44, Se 2.55, Se 2.60, Se 2.79, Se 2.87", "next_site_eV": 0.86, "neighbours_there_Å": "Se 2.42, Se 2.51, Se 2.53, Se 2.73", "guest_moves_Å": 0.4, "film's_largest_move_Å": 1.0}, {"top_eV": 1.13, "neighbours_at_the_top_Å": "Se 2.42, Se 2.54, Se 2.61, Ge 3.11, Se 3.12, Ge 3.14", "next_site_eV": 0.68, "neighbours_there_Å": "Se 2.48, Se 2.56, Se 2.61, Se 2.82, Ge 2.85", "guest_moves_Å": 2.7, "film's_largest_move_Å": 0.8, "lesser_sites_passed": 2}, {"top_eV": 0.96, "neighbours_at_the_top_Å": "Se 2.47, Se 2.55, Se 2.63, Ge 2.96, Se 3.15", "next_site_eV": 0.44, "neighbours_there_Å": "Se 2.48, Se 2.57, Se 2.61, Se 2.64", "guest_moves_Å": 1.8, "film's_largest_move_Å": 1.3}, {"top_eV": 1.04, "neighbours_at_the_top_Å": "Se 2.50, Se 2.52, Se 2.60, Se 2.69", "next_site_eV": 1.03, "neighbours_there_Å": "Se 2.49, Se 2.49, Se 2.55, Se 2.67", "guest_moves_Å": 1.1, "film's_largest_move_Å": 1.2}], "film's_bonds_changed_at_the_end": "none", "lasting_change_in_the_film_eV": 0.0}}, "cell 3": {"search": "12 paths that a learned potential proposed, 229 pulls and 20 bands met 190 sites and 37 converged saddles, in 17,890 force calls, of which the last 2,618 gained little or nothing.", "r²SCAN": {"lowest_site": {"film's_bonds_changed": {"broken": {"Ge–Se": 1, "Se–Se": 1}, "made": {"Ge–Se": 1}}, "neighbours_Å": "Se 2.46, Se 2.49, Se 2.52, Se 2.63, Se 2.66, Se 2.78", "guest's_Bader_charge_e": 1.25, "cell's_moment_μB": 3.0, "guest's_Hirshfeld_moment_μB": 2.96, "highest_filled_level": {"share_on_the_guest": 0.09}, "film's_strain_energy_eV": 2.4, "atoms_within_3.6_Å_of_the_guest_xyz": "Se -1.45 1.01 1.71; Se -2.11 -0.10 -1.32; Se 0.87 2.04 -1.20; Se 1.24 -1.45 -1.80; Se 1.77 0.48 1.93; Se -0.58 -2.42 1.24; Ge 2.74 1.75 0.10; Ge -1.04 -1.62 -2.65; Ge 0.43 -3.43 -0.70"}, "highest_top": {"distance_from_the_lowest_site_Å": 8.0, "film's_bonds_changed_since_then": {"broken": {"Ge–Se": 3}, "made": {"Ge–Se": 2, "Se–Se": 1}}, "neighbours_Å": "Se 2.41, Ge 2.49, Se 2.62, Se 2.71, Ge 2.78, Ge 2.95, Se 3.03", "guest's_Bader_charge_e": 1.02, "cell's_moment_μB": 3.0, "guest's_Hirshfeld_moment_μB": 3.66, "film's_strain_energy_eV": 2.17, "atoms_within_3.6_Å_of_the_guest_xyz": "Se 1.85 1.54 -0.25; Ge -0.98 0.80 2.15; Se -1.98 -1.71 0.07; Se 1.39 -2.25 -0.58; Ge -0.59 -1.95 -1.89; Ge -0.12 -2.64 1.31; Se -0.47 0.14 -2.99; Se 0.19 -1.23 3.15"}, "hops": [{"top_eV": 2.55, "top_is": "the highest point of a pull or a band, as no saddle converged", "neighbours_at_the_top_Å": "Se 2.42, Se 2.47, Se 2.48, Se 2.57, Se 2.59, Ge 3.13", "next_site_eV": 0.51, "neighbours_there_Å": "Se 2.48, Se 2.55, Se 2.58, Ge 2.58, Se 2.61, Se 2.63", "guest_moves_Å": 0.6, "film's_largest_move_Å": 2.2}, {"top_eV": 1.46, "neighbours_at_the_top_Å": "Se 2.46, Se 2.52, Se 2.59, Se 2.65, Se 2.73", "next_site_eV": 0.05, "neighbours_there_Å": "Se 2.46, Se 2.49, Se 2.53, Se 2.62, Se 2.65, Se 2.80", "guest_moves_Å": 0.7, "film's_largest_move_Å": 2.2}, {"top_eV": 2.33, "top_is": "the highest point of a pull or a band, as no saddle converged", "neighbours_at_the_top_Å": "Se 2.48, Se 2.55, Se 2.56, Se 2.67, Ge 2.75, Se 2.82, Ge 2.87", "next_site_eV": 1.58, "neighbours_there_Å": "Se 2.48, Se 2.57, Se 2.64, Se 2.72", "guest_moves_Å": 4.9, "film's_largest_move_Å": 1.7, "lesser_sites_passed": 3}, {"top_eV": 2.3, "neighbours_at_the_top_Å": "Se 2.47, Se 2.55, Se 2.62, Se 2.92, Ge 2.96, Se 3.15", "next_site_eV": 1.15, "neighbours_there_Å": "Se 2.46, Ge 2.47, Se 2.56, Se 2.58, Se 2.71, Se 2.86", "guest_moves_Å": 5.4, "film's_largest_move_Å": 1.6, "lesser_sites_passed": 5}, {"top_eV": 2.03, "neighbours_at_the_top_Å": "Se 2.40, Se 2.52, Ge 2.55, Se 2.56", "next_site_eV": 1.48, "neighbours_there_Å": "Se 2.37, Se 2.49, Ge 2.51, Se 2.52, Se 2.67, Ge 3.17", "guest_moves_Å": 2.6, "film's_largest_move_Å": 1.0, "lesser_sites_passed": 2}, {"top_eV": 2.7, "neighbours_at_the_top_Å": "Se 2.41, Ge 2.49, Se 2.62, Se 2.71, Ge 2.78, Ge 2.95, Se 3.03", "next_site_eV": 2.08, "neighbours_there_Å": "Se 2.48, Se 2.51, Se 2.63, Se 2.63, Ge 3.05, Ge 3.17", "guest_moves_Å": 3.7, "film's_largest_move_Å": 1.2, "lesser_sites_passed": 2}], "film's_bonds_changed_at_the_end": {"broken": {"Ge–Se": 3}, "made": {"Ge–Se": 1, "Se–Se": 1}}, "lasting_change_in_the_film_eV": 0.68}}}, "doubts": ["Some of these results are doubtful; see the notes after them."], "notes_on_the_results": {"doubts": ["At the highest top in cell 1, in r²SCAN, r²SCAN+rVV10, PBEsol, HSE06 and DD-PBE0, much of the spin lies in the film, away from the guest.", "At the highest top in cell 1, the state in r²SCAN, r²SCAN+rVV10, PBEsol, HSE06 and DD-PBE0 has a moment of about 5 μB, but the structure was found with 3.", "At the lowest site in cell 1, the guest binds to or undoes a flaw of the cell's own (Ge with 2 bonds), which may hold some of the charge, and may be rarer in a real film.", "At the lowest site in cell 2, the guest binds to or undoes a flaw of the cell's own (Ge with 2 bonds), which may hold some of the charge, and may be rarer in a real film.", "At the highest top in cell 3, in PBEsol, a hole lies in the film, or in a new bond between its anions.", "At the highest top in cell 3, in HSE06 and DD-PBE0, much of the spin lies in the film, away from the guest.", "At the lowest site in cell 3, the guest binds to or undoes a flaw of the cell's own (Se with 1 bonds, Se with 3 bonds), which may hold some of the charge, and may be rarer in a real film.", "In cell 3 the guest leaves the film damaged, so a lower way probably exists, which may be a collective one."]}, "run_times": ["further relaxations at one charge, in r²SCAN at the searches' cutoff, in our DFT code, 3 runs (103 atoms): 289 to 305 s each on one H100.", "a stretch of the search for hops, in r²SCAN at the searches' cutoff, in our DFT code, 4 runs (103 atoms): 986 to 3,129 s each on one H100.", "single points in r²SCAN, with the search for lower states, in our DFT code, 12 runs (102 to 103 atoms): 168 to 3,087 s each on 8 vCPUs (AMD EPYC 9755).", "single points in r²SCAN, then r²SCAN+rVV10, then PBEsol, with the search for lower states, in our DFT code, 9 runs (103 atoms): 774 to 1,287 s each on 8 vCPUs (AMD EPYC 9755).", "single points in HSE06, then DD-PBE0, with the search for lower states, in our DFT code, 9 runs (103 atoms): 48 to 82 s each on one H100.", "relaxations of the film with the guest taken out, in r²SCAN at the searches' cutoff, in our DFT code, 3 runs (102 atoms): 668 to 1,241 s each on 4 vCPUs (AMD EPYC 9755).", "searches for saddles and their ends with a learned potential, and not DFT, 2 runs (103 atoms): 447 to 514 s each on one shared H100.", "saddles from proposed paths, in r²SCAN at the searches' cutoff, in our DFT code (103 atoms): 908 s on one H100."]}